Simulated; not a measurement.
{"series": "insertion in a surface bond, as the reaction changes (crystal: AlN; face: (000-1); cover of the other sites: H; at a surface N atom, with one top atom in four uncovered)", "what_changes": "the reaction", "about": "These values are gathered from the members' own records, and the series may have further members that aren't given here. A pair of members is compared in the methods that have both. The methods disagree on it if two put it in opposite orders, each by more than any stated margin, and it's otherwise too close to tell if one is within that margin. Signs are counted likewise. A percentage is null where the mean size is within the margin. Agreement between methods doesn't show that they're right.", "quantities": [{"quantity": "the barrier from the lowest earlier minimum on the surface to the saddle, in eV", "methods_and_checks": ["Plane-wave PAW DFT on slabs in the DFT code, with no zero-point terms. A learned potential proposed the structures, r²SCAN+rVV10 converged them, and any other method is a single point on those. This sort of step hasn't been checked against measurements. Where 17 of our saddles' energies from the gas were set against experiments, mostly for small molecules on silicon and metals, r²SCAN+rVV10 was off by 0.38 eV on average (70% of their mean size), and too low in 16. On the same structures the error was 0.30 eV (55%) in rev-vdW-DF2, 0.28 eV (51%) in RPBE. RPBE has no dispersion term, so can put a state that dispersion binds, as it does a large adsorbed molecule, far too high. The methods' agreement is therefore also counted without it."], "members": [{"member": "GaCH₃(g) + H* → GaH(CH₃)*", "r²SCAN+rVV10": 1.06, "HSE06-D3(BJ)": 1.18, "rev-vdW-DF2": 1.07, "RPBE": 1.05, "ωB97M-V": 1.36}, {"member": "GaH(g) + H* → GaH₂*", "r²SCAN+rVV10": 1.26, "HSE06-D3(BJ)": 1.41, "rev-vdW-DF2": 1.26, "RPBE": 1.25, "ωB97M-V": 1.58}], "agreement": {"margin": 0.03, "all methods but RPBE": {"on_each_member's_sign": {"agree": 2, "disagree": 0}, "on_each_pair's_order": {"agree": 1, "disagree": 0}}, "all methods": {"on_each_member's_sign": {"agree": 2, "disagree": 0}, "on_each_pair's_order": {"agree": 1, "disagree": 0}}, "HSE06-D3(BJ) against r²SCAN+rVV10": {"on_each_member's_sign": {"agree": 2, "disagree": 0}, "on_each_pair's_order": {"agree": 1, "disagree": 0}, "mean_difference": 0.135, "mean_absolute_difference_as_percent_of_the_mean_size": 11.6, "mean_absolute_difference_in_changes_between_members_as_percent_of_their_mean_size": 15.0}, "rev-vdW-DF2 against r²SCAN+rVV10": {"on_each_member's_sign": {"agree": 2, "disagree": 0}, "on_each_pair's_order": {"agree": 1, "disagree": 0}, "mean_difference": 0.005, "mean_absolute_difference_as_percent_of_the_mean_size": 0.4, "mean_absolute_difference_in_changes_between_members_as_percent_of_their_mean_size": 5.0}, "ωB97M-V against r²SCAN+rVV10": {"on_each_member's_sign": {"agree": 2, "disagree": 0}, "on_each_pair's_order": {"agree": 1, "disagree": 0}, "mean_difference": 0.31, "mean_absolute_difference_as_percent_of_the_mean_size": 26.7, "mean_absolute_difference_in_changes_between_members_as_percent_of_their_mean_size": 10.0}, "RPBE against r²SCAN+rVV10": {"on_each_member's_sign": {"agree": 2, "disagree": 0}, "on_each_pair's_order": {"agree": 1, "disagree": 0}, "mean_difference": -0.01, "mean_absolute_difference_as_percent_of_the_mean_size": 0.9, "mean_absolute_difference_in_changes_between_members_as_percent_of_their_mean_size": 0.0}}}, {"quantity": "the largest rise on the whole way from the reactants to the products, any desorption included, in eV", "methods_and_checks": ["Plane-wave PAW DFT on slabs in the DFT code, with no zero-point terms. A learned potential proposed the structures, r²SCAN+rVV10 converged them, and any other method is a single point on those. This sort of step hasn't been checked against measurements. Where 17 of our saddles' energies from the gas were set against experiments, mostly for small molecules on silicon and metals, r²SCAN+rVV10 was off by 0.38 eV on average (70% of their mean size), and too low in 16. On the same structures the error was 0.30 eV (55%) in rev-vdW-DF2, 0.28 eV (51%) in RPBE. RPBE has no dispersion term, so can put a state that dispersion binds, as it does a large adsorbed molecule, far too high. The methods' agreement is therefore also counted without it."], "members": [{"member": "GaCH₃(g) + H* → GaH(CH₃)*", "r²SCAN+rVV10": 1.06, "HSE06-D3(BJ)": 1.18, "rev-vdW-DF2": 1.07, "RPBE": 1.05, "ωB97M-V": 1.36}, {"member": "GaH(g) + H* → GaH₂*", "r²SCAN+rVV10": 1.26, "HSE06-D3(BJ)": 1.41, "rev-vdW-DF2": 1.26, "RPBE": 1.25, "ωB97M-V": 1.58}], "agreement": {"margin": 0.03, "all methods but RPBE": {"on_each_member's_sign": {"agree": 2, "disagree": 0}, "on_each_pair's_order": {"agree": 1, "disagree": 0}}, "all methods": {"on_each_member's_sign": {"agree": 2, "disagree": 0}, "on_each_pair's_order": {"agree": 1, "disagree": 0}}, "HSE06-D3(BJ) against r²SCAN+rVV10": {"on_each_member's_sign": {"agree": 2, "disagree": 0}, "on_each_pair's_order": {"agree": 1, "disagree": 0}, "mean_difference": 0.135, "mean_absolute_difference_as_percent_of_the_mean_size": 11.6, "mean_absolute_difference_in_changes_between_members_as_percent_of_their_mean_size": 15.0}, "rev-vdW-DF2 against r²SCAN+rVV10": {"on_each_member's_sign": {"agree": 2, "disagree": 0}, "on_each_pair's_order": {"agree": 1, "disagree": 0}, "mean_difference": 0.005, "mean_absolute_difference_as_percent_of_the_mean_size": 0.4, "mean_absolute_difference_in_changes_between_members_as_percent_of_their_mean_size": 5.0}, "ωB97M-V against r²SCAN+rVV10": {"on_each_member's_sign": {"agree": 2, "disagree": 0}, "on_each_pair's_order": {"agree": 1, "disagree": 0}, "mean_difference": 0.31, "mean_absolute_difference_as_percent_of_the_mean_size": 26.7, "mean_absolute_difference_in_changes_between_members_as_percent_of_their_mean_size": 10.0}, "RPBE against r²SCAN+rVV10": {"on_each_member's_sign": {"agree": 2, "disagree": 0}, "on_each_pair's_order": {"agree": 1, "disagree": 0}, "mean_difference": -0.01, "mean_absolute_difference_as_percent_of_the_mean_size": 0.9, "mean_absolute_difference_in_changes_between_members_as_percent_of_their_mean_size": 0.0}}}, {"quantity": "the saddle's energy from the gas, in eV", "methods_and_checks": ["Plane-wave PAW DFT on slabs in the DFT code, with no zero-point terms. A learned potential proposed the structures, r²SCAN+rVV10 converged them, and any other method is a single point on those. This sort of step hasn't been checked against measurements. Where 17 of our saddles' energies from the gas were set against experiments, mostly for small molecules on silicon and metals, r²SCAN+rVV10 was off by 0.38 eV on average (70% of their mean size), and too low in 16. On the same structures the error was 0.30 eV (55%) in rev-vdW-DF2, 0.28 eV (51%) in RPBE. RPBE has no dispersion term, so can put a state that dispersion binds, as it does a large adsorbed molecule, far too high. The methods' agreement is therefore also counted without it."], "members": [{"member": "GaCH₃(g) + H* → GaH(CH₃)*", "r²SCAN+rVV10": -0.22, "HSE06-D3(BJ)": -0.19, "rev-vdW-DF2": -0.01, "RPBE": 0.62, "ωB97M-V": 0.19}, {"member": "GaH(g) + H* → GaH₂*", "r²SCAN+rVV10": -0.31, "HSE06-D3(BJ)": -0.22, "rev-vdW-DF2": -0.07, "RPBE": 0.44, "ωB97M-V": 0.17}], "agreement": {"margin": 0.03, "all methods but RPBE": {"on_each_member's_sign": {"agree": 0, "disagree": 2}, "on_each_pair's_order": {"agree": 0, "disagree": 0, "too_close_to_tell": 1}}, "all methods": {"on_each_member's_sign": {"agree": 0, "disagree": 2}, "on_each_pair's_order": {"agree": 0, "disagree": 0, "too_close_to_tell": 1}}, "HSE06-D3(BJ) against r²SCAN+rVV10": {"on_each_member's_sign": {"agree": 2, "disagree": 0}, "on_each_pair's_order": {"agree": 0, "disagree": 0, "too_close_to_tell": 1}, "mean_difference": 0.06, "mean_absolute_difference_as_percent_of_the_mean_size": 22.6, "mean_absolute_difference_in_changes_between_members_as_percent_of_their_mean_size": 66.7}, "rev-vdW-DF2 against r²SCAN+rVV10": {"on_each_member's_sign": {"agree": 1, "disagree": 0, "too_close_to_tell": 1}, "on_each_pair's_order": {"agree": 1, "disagree": 0}, "mean_difference": 0.225, "mean_absolute_difference_as_percent_of_the_mean_size": 84.9, "mean_absolute_difference_in_changes_between_members_as_percent_of_their_mean_size": 33.3}, "ωB97M-V against r²SCAN+rVV10": {"on_each_member's_sign": {"agree": 0, "disagree": 2}, "on_each_pair's_order": {"agree": 0, "disagree": 0, "too_close_to_tell": 1}, "mean_difference": 0.445, "mean_absolute_difference_as_percent_of_the_mean_size": 167.9, "mean_absolute_difference_in_changes_between_members_as_percent_of_their_mean_size": 77.8}, "RPBE against r²SCAN+rVV10": {"on_each_member's_sign": {"agree": 0, "disagree": 2}, "on_each_pair's_order": {"agree": 1, "disagree": 0}, "mean_difference": 0.795, "mean_absolute_difference_as_percent_of_the_mean_size": 300.0, "mean_absolute_difference_in_changes_between_members_as_percent_of_their_mean_size": 100.0}}}, {"quantity": "the adsorption energy, in eV", "methods_and_checks": ["Plane-wave PAW DFT on slabs in the DFT code, with no zero-point terms. A learned potential proposed the structures, r²SCAN+rVV10 converged them, and any other method is a single point on those. This sort of step hasn't been checked against measurements. Where 17 of our saddles' energies from the gas were set against experiments, mostly for small molecules on silicon and metals, r²SCAN+rVV10 was off by 0.38 eV on average (70% of their mean size), and too low in 16. On the same structures the error was 0.30 eV (55%) in rev-vdW-DF2, 0.28 eV (51%) in RPBE. RPBE has no dispersion term, so can put a state that dispersion binds, as it does a large adsorbed molecule, far too high. The methods' agreement is therefore also counted without it."], "members": [{"member": "GaCH₃(g) + H* → GaH(CH₃)*", "r²SCAN+rVV10": -1.29, "HSE06-D3(BJ)": -1.37, "rev-vdW-DF2": -1.08, "RPBE": -0.43, "ωB97M-V": -1.17}, {"member": "GaH(g) + H* → GaH₂*", "r²SCAN+rVV10": -1.57, "HSE06-D3(BJ)": -1.63, "rev-vdW-DF2": -1.34, "RPBE": -0.81, "ωB97M-V": -1.41}], "agreement": {"margin": 0.03, "all methods but RPBE": {"on_each_member's_sign": {"agree": 2, "disagree": 0}, "on_each_pair's_order": {"agree": 1, "disagree": 0}}, "all methods": {"on_each_member's_sign": {"agree": 2, "disagree": 0}, "on_each_pair's_order": {"agree": 1, "disagree": 0}}, "HSE06-D3(BJ) against r²SCAN+rVV10": {"on_each_member's_sign": {"agree": 2, "disagree": 0}, "on_each_pair's_order": {"agree": 1, "disagree": 0}, "mean_difference": -0.07, "mean_absolute_difference_as_percent_of_the_mean_size": 4.9, "mean_absolute_difference_in_changes_between_members_as_percent_of_their_mean_size": 7.1}, "rev-vdW-DF2 against r²SCAN+rVV10": {"on_each_member's_sign": {"agree": 2, "disagree": 0}, "on_each_pair's_order": {"agree": 1, "disagree": 0}, "mean_difference": 0.22, "mean_absolute_difference_as_percent_of_the_mean_size": 15.4, "mean_absolute_difference_in_changes_between_members_as_percent_of_their_mean_size": 7.1}, "ωB97M-V against r²SCAN+rVV10": {"on_each_member's_sign": {"agree": 2, "disagree": 0}, "on_each_pair's_order": {"agree": 1, "disagree": 0}, "mean_difference": 0.14, "mean_absolute_difference_as_percent_of_the_mean_size": 9.8, "mean_absolute_difference_in_changes_between_members_as_percent_of_their_mean_size": 14.3}, "RPBE against r²SCAN+rVV10": {"on_each_member's_sign": {"agree": 2, "disagree": 0}, "on_each_pair's_order": {"agree": 1, "disagree": 0}, "mean_difference": 0.81, "mean_absolute_difference_as_percent_of_the_mean_size": 56.6, "mean_absolute_difference_in_changes_between_members_as_percent_of_their_mean_size": 35.7}}}, {"quantity": "the reaction energy, in eV", "methods_and_checks": ["Plane-wave PAW DFT on slabs in the DFT code, with no zero-point terms. A learned potential proposed the structures, r²SCAN+rVV10 converged them, and any other method is a single point on those. This sort of step hasn't been checked against measurements. Where 17 of our saddles' energies from the gas were set against experiments, mostly for small molecules on silicon and metals, r²SCAN+rVV10 was off by 0.38 eV on average (70% of their mean size), and too low in 16. On the same structures the error was 0.30 eV (55%) in rev-vdW-DF2, 0.28 eV (51%) in RPBE. RPBE has no dispersion term, so can put a state that dispersion binds, as it does a large adsorbed molecule, far too high. The methods' agreement is therefore also counted without it."], "members": [{"member": "GaCH₃(g) + H* → GaH(CH₃)*", "r²SCAN+rVV10": -1.62, "HSE06-D3(BJ)": -1.64, "rev-vdW-DF2": -1.22, "RPBE": -0.61, "ωB97M-V": -1.42}, {"member": "GaH(g) + H* → GaH₂*", "r²SCAN+rVV10": -1.82, "HSE06-D3(BJ)": -1.8, "rev-vdW-DF2": -1.4, "RPBE": -0.92, "ωB97M-V": -1.56}], "agreement": {"margin": 0.03, "all methods but RPBE": {"on_each_member's_sign": {"agree": 2, "disagree": 0}, "on_each_pair's_order": {"agree": 1, "disagree": 0}}, "all methods": {"on_each_member's_sign": {"agree": 2, "disagree": 0}, "on_each_pair's_order": {"agree": 1, "disagree": 0}}, "HSE06-D3(BJ) against r²SCAN+rVV10": {"on_each_member's_sign": {"agree": 2, "disagree": 0}, "on_each_pair's_order": {"agree": 1, "disagree": 0}, "mean_difference": 0.0, "mean_absolute_difference_as_percent_of_the_mean_size": 1.2, "mean_absolute_difference_in_changes_between_members_as_percent_of_their_mean_size": 20.0}, "rev-vdW-DF2 against r²SCAN+rVV10": {"on_each_member's_sign": {"agree": 2, "disagree": 0}, "on_each_pair's_order": {"agree": 1, "disagree": 0}, "mean_difference": 0.41, "mean_absolute_difference_as_percent_of_the_mean_size": 23.8, "mean_absolute_difference_in_changes_between_members_as_percent_of_their_mean_size": 10.0}, "ωB97M-V against r²SCAN+rVV10": {"on_each_member's_sign": {"agree": 2, "disagree": 0}, "on_each_pair's_order": {"agree": 1, "disagree": 0}, "mean_difference": 0.23, "mean_absolute_difference_as_percent_of_the_mean_size": 13.4, "mean_absolute_difference_in_changes_between_members_as_percent_of_their_mean_size": 30.0}, "RPBE against r²SCAN+rVV10": {"on_each_member's_sign": {"agree": 2, "disagree": 0}, "on_each_pair's_order": {"agree": 1, "disagree": 0}, "mean_difference": 0.955, "mean_absolute_difference_as_percent_of_the_mean_size": 55.5, "mean_absolute_difference_in_changes_between_members_as_percent_of_their_mean_size": 55.0}}}]}